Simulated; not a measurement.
{"formula": "C26H30N4O9", "space_group": "C2", "property": "relaxed structure and formation energy", "method": {"name": "r²SCAN+rVV10", "program": "dft", "known_error": "On molecular and organic crystals with hydrogen in our tests, none with a Hubbard U, it put 14 formation energies 0.1 eV per atom below their measured enthalpies, and made volumes 5% too small, on average. Its competing phases and elements may have used any of our builds. Put on one zero, their energies agreed within 0.13 meV per atom in nine of ten, but about one magnetic run in fifty ended in another state."}, "notes": ["The hull is built from a list of measured and predicted phases of these elements, in the same method. Most of those were relaxed by a learned potential and then loosely by DFT, which in a few left the potential's cell as it was.", "The formation energy leaves out zero-point energy, which matters with so much hydrogen.", "The cohesive energy is relative to free atoms, and not to free molecules.", "An organic compound can lie far above the hull and still keep, since its bonds change only over high barriers.", "The groups are judged by their atoms' distances, and leave out bonds to metals.", "A label such as C1 counts that element's sites, in the structure's order.", "The formation energy is relative to graphite, H₂ molecules, O₂ molecules and N₂ molecules.", "Our list of phases has no other structure of this formula, so none was compared.", "In a crystal of molecules, the gap in r²SCAN+rVV10 was typically 35 to 45% narrower than by G₀W₀ in our tests."], "values": {"formation_energy_eV_per_atom": -0.198, "energy_above_hull_meV_per_atom": 307, "cohesive_energy_eV_per_atom": 4.77, "band_gap_eV": 2.67, "gap_is_direct": false, "least_direct_gap_eV": 2.68, "density_g_per_cm3": 1.45, "volume_Å3_per_atom": 8.99, "magnetic_order": "none", "covalent_groups_of_non_metals_per_formula_unit": {"C26H28N4O8": 1, "H2O": 1}, "dimensions_of_bonding": 0, "is_polar": true, "nearest_neighbours_Å": {"H–O": 0.97, "C–H": 1.08, "C–O": 1.23, "O–N": 1.23, "C–N": 1.35, "C–C": 1.38}, "neighbours": {"C1": "1 O at 1.23 Å, 1 N at 1.35 Å (O–C–N 122°) and 1 C at 1.52 Å", "C2": "1 H at 1.10 Å, 1 N at 1.48 Å and 2 C at 1.51 and 1.53 Å", "C3": "2 H at 1.08 and 1.10 Å (107° apart), 1 N at 1.45 Å and 1 C at 1.53 Å (N–C–C 109°)", "C4 and C7": "3 H at 1.09 Å and 1 C at 1.50 to 1.51 Å", "C5": "1 O at 1.44 Å and 3 C (1 at 1.47, 1 at 1.50 and 1 at 1.52 Å)", "C6": "1 H at 1.09 Å, 1 O at 1.44 Å and 2 C at 1.47 and 1.48 Å", "C8, C10, C11 and C13": "1 H at 1.08 Å and 2 C at 1.38 to 1.40 Å (C–C–C 119 to 120°)", "C9": "3 C (2 at 1.40 and 1 at 1.48 Å)", "C12": "2 C at 1.39 Å and 1 N at 1.46 Å", "H1": "1 O at 0.97 Å, facing 1 O at 1.87 Å (O–H···O 165°)", "H2, H3, H4, H5, H6, H7, H8, H9, H10, H11, H12, H13, H14 and H15": "1 C at 1.08 to 1.10 Å", "O1": "2 H at 0.97 Å (103° apart)", "O2": "1 C at 1.23 Å", "O3": "2 C at 1.44 Å (62° apart)", "O4 and O5": "1 N at 1.23 Å", "N1": "3 C (1 at 1.35, 1 at 1.45 and 1 at 1.48 Å)", "N2": "2 O at 1.23 Å (124° apart) and 1 C at 1.46 Å"}, "lowest_mixture_of_other_formulas": [{"formula": "NH3·H2O", "space_group": "Pbca", "share_of_atoms": 0.406, "formation_energy_eV_per_atom": -0.675}, {"formula": "C", "share_of_atoms": 0.377}, {"formula": "H2O", "space_group": "R-3", "share_of_atoms": 0.217, "formation_energy_eV_per_atom": -1.067, "structure_is_from": "the Materials Project"}], "energy_above_that_mixture_meV_per_atom": 307}, "structure": {"cell": {"a": 25.407, "b": 5.057, "c": 9.843, "beta": 101.3}, "sites": [["C", "4c", 0.0282, 0, 0.7493], ["C", "4c", 0.0448, 0.1706, 0.4258], ["C", "4c", 0.0492, 0.2973, 0.5684], ["C", "4c", 0.0787, 0.3164, 0.3394], ["C", "4c", 0.0867, 1.0149, 0.8217], ["C", "4c", 0.0953, 0.0753, 0.971], ["C", "4c", 0.1267, 0.857, 0.7616], ["C", "4c", 0.1382, 0.7796, 0.1612], ["C", "4c", 0.1435, 0.9858, 0.0703], ["C", "4c", 0.182, 0.6948, 0.258], ["C", "4c", 0.1933, 0.1074, 0.077], ["C", "4c", 0.231, 0.8206, 0.2633], ["C", "4c", 0.2373, 0.0261, 0.1743], ["H", "4c", 0.0048, 0.5833, 0.9259], ["H", "4c", 0.04, 0.5088, 0.5588], ["H", "4c", 0.0583, -0.0354, 0.4395], ["H", "4c", 0.069, 0.527, 0.3355], ["H", "4c", 0.0593, 0.1056, 0.0136], ["H", "4c", 0.071, 0.2408, 0.2339], ["H", "4c", 0.0903, 0.2817, 0.6247], ["H", "4c", 0.0992, 0.688, 0.1553], ["H", "4c", 0.1211, 0.6467, 0.7783], ["H", "4c", 0.1209, 0.2884, 0.386], ["H", "4c", 0.1236, 0.8917, 0.6508], ["H", "4c", 0.167, 0.9137, 0.8137], ["H", "4c", 0.1791, 0.5371, 0.3301], ["H", "4c", 0.1969, 0.2685, 0.0068], ["H", "4c", 0.2238, 0.6186, 0.817], ["O", "2a", 0, 0.4639, 0], ["O", "4c", 0.0032, 0.8464, 0.2104], ["O", "4c", 0.1031, 0.2748, 0.873], ["O", "4c", 0.1817, 0.3703, 0.6199], ["O", "4c", 0.2267, 0.0355, 0.5665], ["N", "4c", 0.0124, 0.1656, 0.642], ["N", "4c", 0.2228, 0.2363, 0.6336]], "relaxed_in": "r²SCAN+rVV10", "before_relaxation": {"source": "a measured one from the Crystallography Open Database", "space_group": "C2", "cell": {"a": 25.374, "b": 5.475, "c": 9.935, "beta": 101.43}, "sites": [["C", "4c", 0.027, 0, 0.7491], ["C", "4c", 0.0452, 0.1678, 0.425], ["C", "4c", 0.0496, 0.2724, 0.5691], ["C", "4c", 0.0754, 0.3279, 0.3405], ["C", "4c", 0.0853, 0.9992, 0.8218], ["C", "4c", 0.0958, 0.0771, 0.9661], ["C", "4c", 0.1207, 0.8195, 0.7694], ["C", "4c", 0.1377, 0.7996, 0.1542], ["C", "4c", 0.1432, 0.9893, 0.0686], ["C", "4c", 0.1814, 0.7186, 0.2511], ["C", "4c", 0.1923, 0.0964, 0.0806], ["C", "4c", 0.2291, 0.8289, 0.2606], ["C", "4c", 0.2357, 0.0137, 0.1779], ["H", "4c", 0.003, 0.6022, 0.936], ["H", "4c", 0.0415, 0.4456, 0.5633], ["H", "4c", 0.0612, 0.0041, 0.4323], ["H", "4c", 0.0615, 0.4913, 0.3373], ["H", "4c", 0.064, 0.12, 0.0032], ["H", "4c", 0.0709, 0.2641, 0.249], ["H", "4c", 0.0861, 0.2521, 0.6205], ["H", "4c", 0.1044, 0.7243, 0.1476], ["H", "4c", 0.1082, 0.6568, 0.7809], ["H", "4c", 0.113, 0.3293, 0.3821], ["H", "4c", 0.1198, 0.8496, 0.6738], ["H", "4c", 0.1569, 0.8367, 0.8199], ["H", "4c", 0.1776, 0.5889, 0.3089], ["H", "4c", 0.1968, 0.2258, 0.0233], ["H", "4c", 0.2307, 0.5868, 0.8145], ["O", "2a", 0, 0.4986, 0], ["O", "4c", 0.0057, 0.8709, 0.2086], ["O", "4c", 0.1076, 0.2373, 0.8604], ["O", "4c", 0.1838, 0.3643, 0.6177], ["O", "4c", 0.2285, 0.0565, 0.5754], ["N", "4c", 0.0122, 0.1476, 0.6398], ["N", "4c", 0.2243, 0.244, 0.6363]]}}, "measured": ["Measured at 293 K: a = 25.374 Å, b = 5.475 Å, c = 9.935 Å and β = 101.43° (Chen et al., Organic Chemistry Frontiers, 2018; COD 1554470). The relaxed volume is 8.3% smaller. In the measured cell, the relaxed fractional coordinates put every atom but H within 0.28 Å of its measured place, and every H within 0.50 Å. A measured place of H is often rough, above all where it was found with X-rays, which hardly see H and put it too near the atom that it is bonded to. One C atom's 2 nearest C in the measured crystal lie at a mean of 1.34 Å, and in the relaxed one the same atoms lie at a mean of 1.39 Å. Either the calculation or the measurement may be at fault, since published coordinates are often much less sure than the cell."], "notes_on_the_results": {"notes": ["DFT reaches this structure both by itself and after a learned potential has taken the relaxation's first steps. No distortion of lower symmetry was looked for, except any that an order of spins or orbitals brings, so the crystal may be unstable against one.", "Its volume ends 8% smaller and its cell's b ends 8% shorter than in the measured structure from which it began. The calculation leaves out thermal and zero-point expansion.", "The strongest bonds, judged by their lengths, form separate C₂₆H₂₈O₈N₄ and H₂O groups, and the shortest contact between those is H–O at 1.87 Å. Between atoms other than H it is O–O at 2.82 Å.", "No moments survive from a start with parallel spins.", "The band gap is indirect, from the zone-boundary point k = (0.5, 0.5, −0.5) to a point near k = (1, 0.4, 0). The least direct gap lies at a point near k = (0.42, 0.46, 0.46). Here k is in the reciprocal axes of the conventional cell."]}, "run_times": {"relaxation_and_ground_state": ["The learned potential PET-MAD, first guess at the structure, which DFT may not use (69 atoms): 92 s on 4 vCPUs (AMD EPYC).", "r²SCAN+rVV10 single point, 2 runs (69 atoms, 15 k-points, spin-polarised): 23 to 32 s each on 16 vCPUs (Intel Xeon).", "r²SCAN+rVV10 relaxation, 5 runs (69 atoms): from 11 s (10 k-points, 2 steps) to 3.5 min (10 k-points, 18 steps) on 16 vCPUs, summing to 5.5 min.", "r²SCAN+rVV10 single point with band energies, 3 runs (69 atoms, 25 k-points): from 23 s (bands at 30 k-points) to 58 s (bands at 32 k-points) on 16 vCPUs, summing to 2.1 min.", "Together these used 2.4 vCPU-hours."]}}